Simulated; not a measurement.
{"formula": "SrCuSi4O10", "space_group": "P4/ncc", "property": "dielectric response", "method": {"name": "r²SCAN finite displacements for the vibrations and the Born charges, by forces and Berry phases, and HSE06 perturbation theory for the electronic permittivity, at 0 K, in its magnetic order", "program": "dft", "known_error": "In our tests of this method on magnetic insulators in which HSE06 gave a value, most of them with a U, the electronic permittivity was typically 5% from the measured one (12 crystals, whose mean errors reached 10%), and the static one typically 7% (15, many measured at room temperature, whose mean errors reached 21%)."}, "notes": ["Perturbation theory here doesn't take r²SCAN with spin, so the electronic permittivity is HSE06's, on the same structure.", "The indices and the reflectance, at normal incidence, hold well below the gap and above the vibrations, and the polarisability is by Clausius and Mossotti's relation. A single permittivity is a mean over directions, and the single index and the reflectance follow from the mean electronic permittivity. The principal indices are listed lowest first, and the birefringence is their spread.", "Tensors have x along a and y in the plane of a and b, and a Born tensor is that of the atom at its site's listed position, with a row for each direction of the field. An element's sites are numbered in the structure's order.", "The listed frequencies are harmonic, at Γ and transverse, with each degenerate set given once. Stability away from Γ wasn't calculated.", "The remaining notes are on the crystal's structure and ground state.", "r²SCAN can choose the wrong magnetic order, or give one to a crystal that really has none."], "caution": "The crystal's structure or ground state is in some doubt; see the notes after the results.", "structure": {"origin_choice": 2, "cell": {"a": 7.378, "c": 15.669}, "sites": [["Sr", "4b", 0.75, 0.25, 0], ["Cu", "4c", 0.25, 0.25, 0.0887], ["Si", "16g", 0.008, 0.069, 0.3495], ["O", "8f", 0.5341, 0.4659, 0.25], ["O", "16g", -0.0013, 0.2132, 0.8695], ["O", "16g", 0.0158, 0.1356, 0.0863]], "relaxed_in": "r²SCAN", "starting_structure": "a measured one from the Crystallography Open Database"}, "values": {"static_permittivity": 5.72, "electronic_permittivity": 2.57, "ionic_permittivity": 3.16, "refractive_index": 1.6, "principal_refractive_indices": [1.569, 1.618, 1.618], "birefringence": 0.049, "reflectance_below_the_gap": 0.053, "electronic_polarisability_Å3_per_formula_unit": 17.5, "static_permittivity_tensor": [[5.86, 0, 0], [0, 5.86, 0], [0, 0, 5.46]], "electronic_permittivity_tensor": [[2.62, 0, 0], [0, 2.62, 0], [0, 0, 2.46]], "born_charges_e": [{"site": "Sr", "mean": 2.52, "tensor": [[2.45, -0.05, 0], [0.05, 2.45, 0], [0, 0, 2.66]]}, {"site": "Cu", "mean": 1.75, "tensor": [[2.31, 0, 0], [0, 2.31, 0], [0, 0, 0.63]]}, {"site": "Si", "mean": 3.37, "tensor": [[3.48, -0.04, -0.12], [0.2, 3.31, -0.1], [0.01, 0.07, 3.33]]}, {"site": "O1", "mean": -1.79, "tensor": [[-1.16, -0.1, 0.34], [-0.1, -1.16, 0.34], [0.31, 0.31, -3.05]]}, {"site": "O2", "mean": -1.88, "tensor": [[-1.32, 0.23, 0.21], [0.31, -3.07, -0.02], [0.16, -0.03, -1.24]]}, {"site": "O3", "mean": -1.67, "tensor": [[-1.94, -0.47, 0.13], [-0.36, -1.67, 0.41], [-0.02, 0.33, -1.39]]}], "infrared_active_frequencies_cm-1": [56, 57, 80, 89, 133, 153, 161, 181, 233, 235, 251, 281, 292, 319, 337, 342, 401, 418, 420, 431, 472, 493, 517, 543, 575, 591, 655, 752, 1000, 1009, 1019, 1055, 1079, 1103, 1168, 1201], "permittivity_that_each_adds": [0.02, 0.1, 0.01, 0.0, 0.68, 0.31, 0.0, 0.09, 0.07, 0.07, 0.02, 0.08, 0.01, 0.02, 0.01, 0.03, 0.06, 0.01, 0.32, 0.0, 0.26, 0.0, 0.06, 0.19, 0.06, 0.0, 0.11, 0.01, 0.19, 0.04, 0.01, 0.17, 0.02, 0.0, 0.01, 0.11], "other_optical_frequencies_cm-1": [40, 60, 62, 63, 68, 74, 76, 94, 94, 101, 119, 124, 124, 129, 130, 132, 134, 141, 147, 154, 156, 156, 180, 183, 217, 220, 223, 227, 234, 237, 254, 281, 292, 302, 306, 323, 325, 325, 325, 328, 344, 350, 350, 352, 372, 373, 374, 374, 380, 391, 400, 412, 414, 420, 422, 422, 424, 424, 431, 444, 453, 464, 469, 473, 475, 490, 528, 556, 561, 568, 593, 614, 651, 653, 656, 753, 756, 767, 767, 778, 782, 792, 972, 974, 994, 996, 1000, 1010, 1019, 1021, 1022, 1055, 1056, 1056, 1074, 1089, 1100, 1105, 1107, 1107, 1151, 1152, 1174, 1291], "highest_polar_longitudinal_frequency_cm-1": 1294}, "measured": ["Measured: refractive index 1.59 (wesselsite, at 589 nm, along c).", "Measured: refractive index 1.588 (at 589 nm, least principal value).", "Measured: refractive index 1.63 (wesselsite, at 589 nm, in the basal plane)."], "ground_state": {"method": "r²SCAN", "program": "dft", "energy_above_hull_meV_per_atom": 5, "magnetic_order": "ferromagnetic", "kind_of_order_is_decided_in_this_method": false}, "notes_on_the_results": {"notes": ["Of the 3.16 that the ions add to the mean permittivity, 0.68 comes from the vibration at 133 cm⁻¹ (kinetic energy 76% Sr and 13% O), 0.32 from that at 420 cm⁻¹ (65% O and 32% Si) and 0.31 from that at 153 cm⁻¹ (56% Sr and 29% O). The polar vibrations' mean frequency, weighted by what each adds and taken over inverse squares, is 181 cm⁻¹. That leaves out those under 57 cm⁻¹, which together add only 0.02.", "The lowest optical vibration's kinetic energy is 48% O, 29% Si, 12% Sr and 12% Cu, and the highest one's 72% O and 28% Si.", "The structure's symmetry forbids piezoelectricity.", "For comparison, the crystal was relaxed again and calculated wholly in PBEsol, with a U of 7 eV on Cu. Its volume there is 0.3% larger. Its gap on the k-mesh is then 2.62 eV. That gives a mean electronic permittivity of 2.83 and a static one of 6.18, with the lowest vibration at 39 cm⁻¹. That relaxation, and any run in PBEsol with phonons or Berry phases, count in this record's times, but not in its values.", "The remaining notes are on the crystal's structure and ground state.", "The magnetic order is undecided, since the lowest states are too close to rank with confidence.", "Without a U, the gap in r²SCAN of a compound with moments on an open d shell can be several times too narrow."]}, "run_times": {"this_property": ["r²SCAN finite-difference Γ-point phonons with their ground state (64 atoms, 16 k-points, spin-polarised): 43 min on 16 vCPUs (AMD EPYC).", "r²SCAN single point with Berry-phase polarisation, 28 runs (64 atoms, 32 k-points, spin-polarised): 4.7 to 11 min each on 16 vCPUs (AMD EPYC), summing to 3.7 h.", "HSE06 single point (64 atoms, 8 k-points, spin-polarised): 2.3 min on 16 vCPUs (AMD EPYC).", "HSE06 DFPT permittivity and Born charges with their ground state (64 atoms, 8 k-points, spin-polarised): 36 min on 32 vCPUs (AMD EPYC).", "PBEsol+U single point, 3 runs (64 atoms, spin-polarised): from 21 s (18 k-points) to 27 s (75 k-points) on 16 vCPUs (AMD EPYC), summing to 69 s.", "PBEsol+U search for the lowest filling of the orbitals (64 atoms, 4 k-points, spin-polarised, light settings): 5.7 min on 4 vCPUs (AMD EPYC).", "PBEsol+U relaxation (64 atoms, 18 k-points, spin-polarised, 6 steps): 37 s on 16 vCPUs (AMD EPYC).", "PBEsol+U single point with band energies, 2 runs (64 atoms, 75 k-points, spin-polarised): 40 s (bands at 7 k-points) and 58 s (bands at 16 k-points) on 16 vCPUs (AMD EPYC).", "PBEsol+U DFPT Γ-point phonons, permittivity and Born charges with their ground state (64 atoms, 18 k-points, 32-point k-mesh for the field's response in a reduced basis, spin-polarised): 33 min on 32 vCPUs (AMD EPYC).", "Together these used 111 vCPU-hours."]}}